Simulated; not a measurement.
{"formula": "Sn2ICl3", "space_group": "C2/m", "property": "band gap", "method": {"name": "HSE06, without phonons or spin–orbit coupling, but for the values that name the coupling", "program": "dft", "known_error": "In our tests on 31 oxides and halides of Zn, Cd, Ga, In, Ge, Sn or Sb, HSE06's gap was nearly always narrower than the measured one, by 0.55 eV on average."}, "notes": ["HSE06's band edges were sought on its k-mesh, at points where the ground state's bands lie at or near their edges, and where its own levels pointed to a narrower gap. So a place that symmetry doesn't fix is usually taken from those bands, and is only rough.", "The change that spin–orbit coupling makes to the gap is from HSE06 made self-consistent with it.", "Coordinates of k are in the reciprocal axes of the conventional cell."], "caution": "The crystal's structure or ground state is in some doubt; see the notes after the results.", "values": {"band_gap_eV": 3.11, "gap_type": "indirect", "valence_top_at": "near k = (0.5, 0, −0.22)", "conduction_bottom_at": "zone-boundary point k = (1, 0, 0)", "least_direct_gap_eV": 3.21, "least_direct_gap_at": "zone-boundary point k = (1, 0, 0)", "band_gap_with_spin_orbit_eV": 3.0, "least_direct_gap_with_spin_orbit_eV": 3.05}, "structure": {"cell": {"a": 17.954, "b": 4.23, "c": 11.781, "beta": 117.15}, "sites": [["Sn", "4i", 0.1339, 0, 0.3958], ["Sn", "4i", 0.369, 0, 0.0903], ["I", "4i", 0.0856, 0, 0.7007], ["Cl", "4i", 0.2244, 0, 0.0913], ["Cl", "4i", 0.2818, 0, 0.4104], ["Cl", "4i", 0.4045, 0, 0.7728]], "relaxed_in": "r²SCAN+rVV10", "starting_structure": "a calculated one from the Alexandria database"}, "ground_state": {"method": "r²SCAN+rVV10", "program": "dft", "energy_above_hull_meV_per_atom": 61, "band_gap_eV": 2.59, "band_gap_with_spin_orbit_eV": 2.5, "magnetic_order": "none"}, "notes_on_the_results": {"notes": ["At their nearest, the two edges' k-points lie 0.28 Å⁻¹ apart.", "The remaining notes are on the crystal's structure and ground state.", "The crystal's relaxation moved far from the starting structure."]}, "run_times": {"this_property": ["HSE06 single point with band energies, 2 runs (12 atoms): 9 s (12 k-points, bands at 1 k-point) and 39 s (36 k-points, bands at 5 k-points) on 16 vCPUs (Intel Xeon).", "HSE06+SOC single point with band energies (12 atoms, 12 k-points, bands at 1 k-point): 52 s on 32 vCPUs (Intel Xeon).", "Together these used 41 vCPU-minutes."]}}